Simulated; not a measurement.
{"formula": "VCr3", "space_group": "P4/mmm", "property": "relaxed structure and formation energy", "method": {"name": "r²SCAN", "program": "dft", "known_error": "On magnetic metals in our tests, it missed measured formation enthalpies by 0.08 eV per atom and volumes by 2% on average. Its competing phases and elements may have used any of our builds. Put on one zero, their energies agreed within 0.13 meV per atom in nine of ten, but about one magnetic run in fifty ended in another state."}, "notes": ["A learned potential took the relaxation's first steps, and DFT finished it. No distortion of lower symmetry was looked for, except any that an order of spins or orbitals brings, so the crystal may be unstable against one.", "The hull is built from a list of measured and predicted phases of these elements, in the same method. Most of those were relaxed by a learned potential and then loosely by DFT, which in a few left the potential's cell as it was.", "In our tests the cohesive energies of 22 transition metals missed by 0.4 eV per atom on average, and a compound carries its elements' errors in proportion.", "The states at the Fermi level are averaged over about 0.1 eV.", "A label such as Cr1 counts that element's sites, in the structure's order.", "The formation energy is relative to bcc V and antiferromagnetic bcc Cr.", "r²SCAN puts the magnetic metals Cr, Fe and Co too low in energy beside many of their compounds, so one that has been made can seem unstable, most of all where that element is among its competing phases. In our tests, the formation energies of CoSb, Co₂P, Zr₂Co, HfCo₂, FeGe, FeSi and Cr₃Si lay about 0.1 to 0.2 eV per atom above measured ones, but those of Pt's alloys with Cr or Fe (CrPt₃, FePt, FePt₃ and Fe₃Pt) lay about as far below.", "r²SCAN can give a metal moments that are too large, or that the real one lacks, and can choose the wrong order."], "values": {"formation_energy_eV_per_atom": 0.027, "energy_above_hull_meV_per_atom": 27, "cohesive_energy_eV_per_atom": 3.76, "band_gap_eV": 0.0, "states_at_fermi_level_per_eV_per_atom": 0.57, "unenhanced_sommerfeld_coefficient_mJ_per_K2_per_mol_of_atoms": 1.35, "density_g_per_cm3": 6.69, "volume_Å3_per_atom": 12.84, "magnetic_order": "ferrimagnetic", "kind_of_order_is_decided_in_this_method": true, "net_moment_μB_per_formula_unit": 0.53, "dimensions_of_bonding": 3, "is_polar": false, "nearest_neighbours_Å": {"Cr–Cr": 2.56, "V–Cr": 2.56}, "neighbours": {"V": "12 Cr (8 at 2.56 and 4 at 2.96 Å) and 2 V at 2.94 Å", "Cr1": "10 Cr (8 at 2.56 and 2 at 2.94 Å) and 4 V at 2.96 Å", "Cr2": "4 V at 2.56 Å and 10 Cr (4 at 2.56, 2 at 2.94 and 4 at 2.96 Å)"}, "lowest_mixture_of_other_formulas": [{"formula": "Cr", "share_of_atoms": 0.75}, {"formula": "V", "share_of_atoms": 0.25}], "energy_above_that_mixture_meV_per_atom": 27}, "structure": {"cell": {"a": 4.182, "c": 2.936}, "sites": [["V", "1a", 0, 0, 0], ["Cr", "1c", 0.5, 0.5, 0], ["Cr", "2e", 0, 0.5, 0.5]], "relaxed_in": "r²SCAN", "before_relaxation": {"source": "a calculated one from the Alexandria database", "space_group": "P4/mmm", "cell": {"a": 4.077, "c": 2.875}, "sites": [["V", "1a", 0, 0, 0], ["Cr", "1c", 0.5, 0.5, 0], ["Cr", "2e", 0, 0.5, 0.5]]}}, "notes_on_the_results": {"notes": ["Another structure of this formula, one from the Materials Project in space group Fm-3m, lies 10 meV per atom above the crystal."]}, "run_times": {"relaxation_and_ground_state": ["The learned potential PET-OMat, first guess at the structure, which DFT may not use (4 atoms): 8 s on 4 vCPUs (Intel Xeon).", "r²SCAN single point, 12 runs (spin-polarised): from 10 s (4 atoms, 160 k-points) to 3.0 min (8 atoms, 392 k-points, light settings) on 4 vCPUs (Intel Xeon), summing to 15 min.", "r²SCAN single point (8 atoms, 8×8×8 k-mesh, spin-polarised, light settings): 26 s on 16 vCPUs (Intel Xeon).", "r²SCAN relaxation, 3 runs (4 atoms): from 9 s (700 k-points, 7 steps) to 21 s (784 k-points, spin-polarised, 8 steps) on 4 vCPUs (Intel Xeon), summing to 42 s.", "r²SCAN relaxation, 2 runs (4 atoms, 5 steps): 9 s (4,536 k-points) and 22 s (3,872 k-points, spin-polarised) on 16 vCPUs (Intel Xeon).", "r²SCAN single point, 14 runs (light settings): from 6 s (4 atoms, 896 k-points) to 55 s (8 atoms, 392 k-points, spin-polarised) on 4 vCPUs (Intel Xeon), summing to 3.0 min.", "r²SCAN single point with band energies (4 atoms, 3,872 k-points, bands at 375 k-points, spin-polarised): 7 s on 16 vCPUs (Intel Xeon).", "Together these used 92 vCPU-minutes."]}}